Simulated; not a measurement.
{"material": "amorphous Si₃₁Ge₂₀Te₄₉", "family": "selector and phase-change alloys", "design": {"base": "Te", "second": "Ge", "second_percent": 20, "third": "Si", "third_percent": 31, "fourth": null, "fourth_percent": 0}, "nominal_atomic_percent": {"Ge": 20.0, "Si": 31.0, "Te": 49.0}, "method": "One cell of this glass, which learned potentials quenched from the melt and DFT then relaxed. One cell's values scatter about the glass's. The melts were cooled under a load, which was chosen to bring six trial glasses near their measured densities. So fast a quench leaves more disorder than a real glass has, and the composition may really crystallise or unmix. VASP then calculated the cells in r²SCAN+rVV10 at one k-point, without spin. A cell counts as relaxed if no force is over 0.15 eV/Å. A learned potential proposes how the ions follow a strain or a field, and directions in which it slides are pinned. That can leave one cell's modulus a fifth too high. The moduli are Voigt's averages, an upper bound. Neighbours are counted within 0.4 Å of the sum of their covalent radii but not across four-membered rings, and their means are over the atoms. The mean bond length averages each kind of bond's median. The formation energy is from the elements' crystals and molecules, whose runs had their own cutoff and k-meshes, with no correction. The electrons' responses are plain r²SCAN's. The spectrum is of independent electrons on a finer mesh, with the empty bands raised by HSE06's shift. Tauc's line is fitted where α is 100,000 to 400,000 per cm. The index is at 1550 nm, from that spectrum alone. The index leaves out the defects' absorption, below the Tauc gap or under 0.25 eV in r²SCAN. A nearly gapless cell's index can be a fifth from the others'.", "check_against_measurements": {"summary": "Against measurements on chalcogenide films and glasses, this method's mean error, and its root-mean-square error in a change, were: density 3% low and 4% (32 cases, and 1 with no value); Young's modulus 14% low and 20% (32 cases); index 7% high and 11% (18 cases); dielectric constant κ 4% high and 24% (8 cases, and 2 with no value); Tauc gap 22% low and 29% (27 cases). Over amorphous materials of all sorts, they were 1% high and 2% for 50 bond lengths, and 1% high and 13% for 53 coordination numbers. Between like materials the Tauc gap did no better than predicting no change. There were too few cases to judge dielectric constant κ. No formation energy or thermal conductivity was compared.", "properties": {"density": {"bar": "met", "least_change_taken_as_resolved": "10%"}, "Young's modulus": {"bar": "missed, with an error in a change of 20%, against a bar of 13% and 44% for predicting no change", "least_change_taken_as_resolved": "22%"}, "refractive index": {"bar": "missed, with an error in a change of 11%, against a bar of 3.5% and 22% for predicting no change", "least_change_taken_as_resolved": "13%"}, "mean bond length": {"bar": "missed, with an error in a change of 2.7% among films, against a bar of 2% and 22% for predicting no change", "least_change_taken_as_resolved": "4%"}, "mean coordination number": {"bar": "missed, with an error in a change of 13% (15% among films), against a bar of 10% and 69% for predicting no change", "least_change_taken_as_resolved": "17%"}}, "failed": {"Tauc gap, between like materials": "an error in a change of 29%, against a bar of 9% and 24% for predicting no change"}}, "atoms_in_the_cell": {"Ge": 20, "Si": 31, "Te": 49}, "density_g_per_cm3": 4.612, "youngs_modulus_gpa": 26.856, "mean_coordination": 2.98, "mean_bond_length_angstrom": 2.56, "formation_energy_ev_per_atom": 0.055, "static_dielectric_constant": 16.573, "refractive_index": 3.577, "tauc_gap_ev": 0.951, "bulk_modulus_gpa": 19.766, "shear_modulus_gpa": 10.544, "electronic_dielectric_constant": 10.95, "hse06_gap_between_levels_at_gamma_ev": 0.968, "failures": [], "structure_from_the_learned_potential": {"cubic_cell_side_angstrom": 14.518, "positions_angstrom": {"Ge": [[1.328, 5.247, 7.667], [11.123, 7.203, 11.036], [7.395, 11.122, 8.331], [7.438, 13.02, 6.525], [5.84, 14.223, 2.002], [2.417, 6.705, 0.767], [1.594, 8.455, 2.361], [7.156, 6.865, 3.579], [14.067, 4.628, 10.654], [12.612, 8.731, 0.094], [9.257, 7.08, 0.09], [10.726, 4.576, 2.117], [12.292, 12.101, 7.392], [5.111, 4.312, 6.014], [0.035, 13.087, 4.024], [6.067, 5.743, 1.562], [12.894, 1.548, 3.114], [2.58, 4.657, 2.165], [13.297, 1.017, 13.706], [2.787, 8.478, 6.432]], "Si": [[1.31, 12.005, 5.824], [10.63, 12.78, 4.012], [7.877, 5.121, 0.146], [4.892, 10.878, 13.55], [7.542, 8.1, 5.757], [4.656, 6.797, 14.456], [8.909, 11.25, 3.505], [6.903, 11.89, 12.922], [4.593, 0.455, 11.953], [11.38, 4.455, 8.472], [11.405, 6.949, 13.56], [7.114, 4.875, 12.464], [12.468, 12.696, 11.025], [7.365, 5.393, 8.828], [2.149, 5.225, 4.464], [0.903, 7.911, 11.796], [1.085, 12.606, 8.943], [8.449, 6.227, 6.899], [5.689, 8.891, 0.003], [7.995, 3.161, 9.254], [6.197, 13.374, 11.303], [8.0, 9.111, 14.223], [3.554, 10.766, 11.568], [2.411, 14.183, 12.2], [14.205, 11.758, 12.372], [6.533, 1.42, 8.76], [2.82, 1.142, 1.146], [8.98, 10.744, 1.149], [2.23, 13.775, 14.464], [14.388, 9.522, 13.167], [1.708, 12.205, 11.208]], "Te": [[13.898, 7.286, 9.876], [4.035, 12.284, 1.076], [11.345, 4.501, 11.021], [0.814, 1.567, 11.88], [8.06, 14.149, 9.824], [8.379, 10.144, 11.917], [2.779, 10.427, 4.538], [1.052, 5.812, 13.189], [2.581, 13.702, 7.262], [11.342, 11.001, 0.246], [4.225, 6.697, 4.788], [10.938, 6.645, 7.304], [2.227, 3.254, 5.989], [5.795, 9.294, 7.098], [3.485, 0.422, 3.439], [13.539, 14.082, 9.13], [13.721, 3.551, 8.098], [9.973, 2.502, 7.82], [6.639, 12.193, 4.137], [4.997, 1.638, 14.237], [4.984, 3.637, 2.628], [3.18, 8.43, 10.759], [7.986, 6.72, 10.93], [4.337, 1.918, 9.925], [0.334, 10.511, 7.723], [4.944, 11.913, 9.649], [0.983, 2.835, 1.283], [5.734, 9.338, 2.441], [13.499, 0.546, 5.482], [14.301, 13.073, 0.139], [1.847, 9.936, 0.128], [11.867, 3.776, 4.24], [6.148, 0.847, 6.362], [9.825, 7.079, 2.666], [8.059, 2.664, 11.762], [13.543, 7.911, 2.367], [10.747, 0.034, 2.297], [8.153, 13.025, 0.274], [7.923, 4.55, 5.112], [4.614, 5.147, 12.514], [9.537, 9.614, 5.396], [10.024, 13.735, 6.303], [12.369, 4.838, 0.089], [11.203, 10.982, 9.712], [4.911, 5.472, 8.5], [12.587, 11.215, 4.282], [11.25, 14.439, 12.31], [8.8, 3.048, 1.235], [0.45, 6.79, 5.545]]}}, "structure_relaxed_by_dft": {"cubic_cell_side_angstrom": 14.561, "positions_angstrom": {"Ge": [[1.199, 5.363, 7.668], [11.13, 7.268, 11.116], [7.423, 11.093, 8.251], [7.447, 13.091, 6.536], [5.891, 14.23, 2.035], [2.411, 6.7, 0.759], [1.632, 8.424, 2.382], [7.245, 6.854, 3.589], [14.037, 4.663, 10.683], [12.669, 8.789, 0.076], [9.332, 7.102, 0.099], [10.821, 4.626, 2.203], [12.394, 12.192, 7.379], [5.075, 4.319, 6.011], [14.49, 13.147, 4.066], [6.111, 5.756, 1.598], [13.017, 1.519, 3.16], [2.613, 4.656, 2.168], [13.343, 0.966, 13.769], [2.698, 8.445, 6.396]], "Si": [[1.278, 12.036, 5.792], [10.619, 12.826, 4.048], [7.931, 5.151, 0.166], [4.936, 10.899, 13.578], [7.557, 8.124, 5.747], [4.676, 6.802, 14.528], [8.886, 11.293, 3.539], [6.94, 11.945, 12.945], [4.625, 0.418, 11.965], [11.345, 4.525, 8.542], [11.47, 6.973, 13.62], [7.126, 4.912, 12.531], [12.537, 12.697, 11.084], [7.366, 5.45, 8.87], [2.124, 5.227, 4.463], [0.872, 7.946, 11.842], [1.111, 12.594, 8.977], [8.428, 6.253, 6.924], [5.734, 8.897, 14.55], [7.991, 3.219, 9.279], [6.215, 13.388, 11.279], [8.044, 9.119, 14.28], [3.589, 10.76, 11.604], [2.444, 14.195, 12.211], [14.304, 11.789, 12.405], [6.535, 1.464, 8.777], [2.93, 1.143, 1.047], [8.996, 10.767, 1.178], [2.3, 13.794, 14.481], [14.461, 9.577, 13.218], [1.759, 12.207, 11.226]], "Te": [[13.83, 7.333, 9.953], [4.08, 12.274, 1.075], [11.289, 4.551, 11.092], [0.894, 1.585, 12.006], [8.075, 14.223, 9.822], [8.487, 10.213, 12.008], [2.759, 10.441, 4.532], [1.085, 5.801, 13.147], [2.598, 13.698, 7.3], [11.359, 11.05, 0.261], [4.223, 6.689, 4.776], [10.905, 6.724, 7.37], [2.219, 3.314, 6.074], [5.768, 9.278, 7.065], [3.496, 0.452, 3.381], [13.651, 14.121, 9.257], [13.678, 3.622, 8.07], [9.964, 2.552, 7.843], [6.602, 12.242, 4.144], [5.146, 1.587, 14.211], [5.026, 3.618, 2.615], [3.123, 8.462, 10.727], [7.902, 6.795, 10.97], [4.326, 1.9, 9.959], [0.291, 10.535, 7.687], [4.988, 11.854, 9.663], [1.097, 2.831, 1.115], [5.745, 9.347, 2.437], [13.443, 0.512, 5.6], [14.391, 13.101, 0.134], [1.855, 9.956, 0.166], [11.942, 3.755, 4.314], [6.152, 0.859, 6.38], [9.919, 7.153, 2.687], [8.071, 2.704, 11.795], [13.576, 8.045, 2.389], [10.843, 14.552, 2.295], [8.199, 13.063, 0.286], [7.907, 4.565, 5.13], [4.621, 5.115, 12.616], [9.521, 9.71, 5.494], [10.035, 13.825, 6.335], [12.443, 4.86, 0.145], [11.328, 10.976, 9.741], [4.916, 5.477, 8.524], [12.569, 11.236, 4.368], [11.294, 14.47, 12.341], [8.909, 3.082, 1.232], [0.403, 6.832, 5.454]]}}, "run_times": ["melt and quench on a learned NEP in LAMMPS, and an anneal on PET-MAD-S 1.6, 6 runs (100 atoms): 1,125 to 1,175 s each on 4 vCPUs (AMD EPYC).", "r²SCAN+rVV10 relaxation in VASP, 6 runs (100 atoms): 342 to 1,248 s each on 16 vCPUs (AMD EPYC, Intel Xeon).", "r²SCAN response to a field in VASP, 3 runs (100 atoms): 1,608 to 2,621 s each on 16 vCPUs (AMD EPYC, Intel Xeon).", "r²SCAN+rVV10 force constants in VASP, 3 runs (100 atoms): 417 to 682 s each on 16 vCPUs (AMD EPYC).", "r²SCAN+rVV10 elastic constants in VASP, 6 runs (100 atoms): 580 to 2,929 s each on 16 vCPUs (AMD EPYC, Intel Xeon).", "HSE06 levels in VASP, 4 runs (100 atoms): 132 to 759 s each on 16 vCPUs (AMD EPYC).", "r²SCAN optical spectrum in VASP, 4 runs (100 atoms): 408 to 900 s each on 16 vCPUs (AMD EPYC, Intel Xeon).", "r²SCAN response to a field in VASP, with no result: 6,924 s on 16 vCPUs (AMD EPYC)."]}